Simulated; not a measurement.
{"formula": "NaErS2", "space_group": "R-3m", "property": "point defect", "of": {"defect": "Mg on Er's site"}, "method": {"name": "HSE06 supercell at one k-point, with the atoms held where r²SCAN left them after a search in PBEsol, and corrected for its size", "program": "VASP 6.6.1, with our DFT code for the band gap and the permittivities, and pydefect 0.10.1 for the correction", "known_error": "Only two deep acceptors' levels were checked, which were 0.06 and 0.13 eV deeper than measured; it binds localised holes less deeply than our study in r²SCAN, by up to 2 eV in the widest gaps."}, "notes": ["Charges from +1 to −1 were calculated, in a supercell of 48 atoms whose images lie 10.5 Å apart. There, at one mean-value k-point, away from Γ, VASP relaxed nine defect structures with PBEsol, and then, with r²SCAN, the best at each charge that the defect held. A relaxation stops, often at its first step in the second functional, once it is predicted to gain under 4 meV more in the first or 8 meV in the second, and that gain is counted. One that runs out of steps may have up to 50 meV left. The size correction (after Kumagai and Oba) uses a static permittivity of 8.4 to 14.3 by axis.", "This Mg has no valence electron left to give once the defect's charge is −1, so at +1 the further holes are on the host's atoms. Only the nearest neighbours are listed, so longer bonds may be left out.", "The remaining notes are on the crystal's structure and ground state.", "Er is calculated as trivalent, with its 4f electrons held in the core, so their moment and levels are left out. Its PAW file is pslibrary's, regenerated with an added f projector that was set by agreement with VASP.", "The gap in r²SCAN is usually too narrow, but the 4f levels that are left out, above all Pr's and Tb's, can really lie inside a wide gap, and make the real one narrower still."], "caution": "Some of these results are doubtful; see the notes after them.", "structure": {"cell": {"a": 3.931, "c": 19.821}, "sites": [["Na", "3a", 0, 0, 0], ["Er", "3b", 0, 0, 0.5], ["S", "6c", 0, 0, 0.2421]], "relaxed_in": "r²SCAN", "starting_structure": "a measured one from the Crystallography Open Database"}, "values": {"host_band_gap_eV": 3.25, "stable_charges": [1, -1], "transition_levels": [{"charges": "+1/-1", "above_valence_band_eV": 0.51, "below_conduction_band_eV": 2.74}]}, "ground_state": {"method": "r²SCAN", "program": "our DFT code", "energy_above_hull_meV_per_atom": 0, "magnetic_order_without_4f_moments": "none"}, "notes_on_the_results": {"notes": ["VASP then ran HSE06 on three of the defect's structures and on the perfect cell, with the atoms held. Those are the states that were stable in r²SCAN or might become so, and the hybrid hasn't tested any other charge. The valence-band top is the perfect cell's highest level, moved by r²SCAN's step from its k-point to the true top, and the gap of 3.3 eV is HSE06's by our DFT code. The 4f electrons of Er are held in the core, so any band edge, level or trapping that they would bring is left out.", "As the Fermi level rises through the gap, the defect's charge goes from +1 to −1. (+1/−1) lies 0.51 eV above the valence-band top and 2.74 eV below the conduction-band bottom. It takes more than one electron at once (negative U), and there the charge 0 lies 0.31 eV higher.", "Counting from the valence-band top, the study from r²SCAN's energies, in the same gap, has (+1/0) unsettled at 0.25 eV; (0/−1) at 0.50 eV. That study's energy at a charge of 0 isn't plain r²SCAN's, whose self-interaction tends to spread a carrier. The trapped hole's energy is taken from its orbital, as calculated in the same structure without that carrier.", "At a charge of −1, it has 6 S at 2.70 Å, where Er had 6 S at 2.72 Å. At a charge of +1, it has 6 S at 2.46 to 2.78 Å, where Er had 6 S at 2.72 Å, and lies 0.5 Å off the site, and 2 S atoms have moved 0.8 Å towards the defect's site, and two S have formed a bond of 2.16 Å.", "With self-interaction taken out, the study in r²SCAN traps a hole 0.50 eV from the valence-band top, at a charge of 0. Methods can differ by half an eV or more on such a carrier, even on one structure.", "HSE06 often makes so wide a gap too narrow, by a few tenths of an eV or, in the widest, by over 2 eV, so levels may lie further from one edge or both than is given, and one just inside the true gap may be missed.", "The remaining notes are on the crystal's structure and ground state.", "Learned potentials relaxed some other structures of this formula and put them higher, and DFT didn't calculate them, so one may still be lower."]}, "run_times": {"this_property": ["Our DFT code, r²SCAN single point (4 atoms, 108 k-points): 6 s on 4 vCPUs (Intel Xeon).", "Our DFT code, HSE06 single point with band energies (4 atoms, 108 k-points, bands at 1 k-point): 15 s on 16 vCPUs (Intel Xeon).", "Our DFT code, r²SCAN single point with band energies (4 atoms, 256 k-points, bands at 4 k-points): 7 s on 4 vCPUs (Intel Xeon).", "Our DFT code, r²SCAN DFPT Γ-point phonons, permittivity and Born charges with their ground state (4 atoms, 108 k-points, 256-point k-mesh for the field's response in a reduced basis, 400-point k-mesh for the sum of the electric susceptibility): 86 s on 4 vCPUs (AMD EPYC).", "pydefect, finite-size charge corrections, 14 runs: 2 to 4 s each on 4 vCPUs (AMD EPYC), summing to 36 s.", "Its runs, timed or not, include those on the perfect crystal, and the semilocal search for the defect's structures."]}}